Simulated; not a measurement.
{"formula": "Ca3RhIn", "space_group": "Fmmm", "property": "relaxed structure and formation energy", "method": {"name": "r²SCAN", "program": "dft", "known_error": "On alloys and other crystals with few anions or none in our tests, it missed measured formation enthalpies by 0.05 eV per atom and volumes by 1.5% on average. Its competing phases and elements may have used any of our builds. Put on one zero, their energies agreed within 0.13 meV per atom in nine of ten, but about one magnetic run in fifty ended in another state."}, "notes": ["A learned potential took the relaxation's first steps, and DFT finished it. No distortion of lower symmetry was looked for, except any that an order of spins or orbitals brings, so the crystal may be unstable against one.", "The hull is built from a list of measured and predicted phases of these elements, in the same method. Most of those were relaxed by a learned potential and then loosely by DFT, which in a few left the potential's cell as it was.", "In our tests the cohesive energies of 22 transition metals missed by 0.4 eV per atom on average, and a compound carries its elements' errors in proportion.", "The states at the Fermi level are averaged over about 0.1 eV.", "A label such as Ca1 counts that element's sites, in the structure's order.", "The formation energy is relative to fcc Ca, fcc Rh and tetragonal In.", "Our list of phases has no other structure of this formula, so none was compared."], "values": {"formation_energy_eV_per_atom": -0.422, "energy_above_hull_meV_per_atom": 45, "cohesive_energy_eV_per_atom": 3.24, "band_gap_eV": 0.0, "states_at_fermi_level_per_eV_per_atom": 0.59, "unenhanced_sommerfeld_coefficient_mJ_per_K2_per_mol_of_atoms": 1.39, "density_g_per_cm3": 4.16, "volume_Å3_per_atom": 26.96, "magnetic_order": "none", "dimensions_of_bonding": 3, "is_polar": false, "nearest_neighbours_Å": {"In–In": 2.8, "Ca–Rh": 2.88}, "neighbours": {"Ca1": "4 Rh at 3.08 Å, 6 Ca (2 at 3.36, 2 at 3.64 and 2 at 3.69 Å) and 2 In at 3.59 Å", "Ca2": "2 Rh at 2.88 Å (71° apart), 2 In at 3.28 Å and 5 Ca at 3.36 to 3.64 Å", "Rh": "8 Ca (4 at 2.88 and 4 at 3.08 Å) and 2 Rh at 3.33 Å", "In": "1 In at 2.80 Å and 6 Ca (4 at 3.28 and 2 at 3.59 Å)"}, "lowest_mixture_of_other_formulas": [{"formula": "Ca4RhIn", "space_group": "C2/c", "share_of_atoms": 0.48, "formation_energy_eV_per_atom": -0.421, "structure_is_from": "Alexandria"}, {"formula": "Ca2Rh2In", "space_group": "Immm", "share_of_atoms": 0.3, "formation_energy_eV_per_atom": -0.573, "structure_is_from": "OQMD"}, {"formula": "Ca8In3", "space_group": "P-1", "share_of_atoms": 0.22, "formation_energy_eV_per_atom": -0.423, "structure_is_from": "the Materials Project"}], "energy_above_that_mixture_meV_per_atom": 45}, "structure": {"cell": {"a": 6.666, "b": 9.874, "c": 16.383}, "sites": [["Ca", "8i", 0, 0, 0.2019], ["Ca", "16m", 0, 0.196, 0.39], ["Rh", "8f", 0.25, 0.25, 0.25], ["In", "8g", 0.2097, 0, 0]], "relaxed_in": "r²SCAN", "before_relaxation": {"source": "a calculated one from the Alexandria database", "space_group": "Fmmm", "cell": {"a": 6.615, "b": 9.987, "c": 16.681}, "sites": [["Ca", "8i", 0, 0, 0.2016], ["Ca", "16m", 0, 0.1939, 0.3878], ["Rh", "8f", 0.25, 0.25, 0.25], ["In", "8g", 0.2137, 0, 0]]}}, "notes_on_the_results": {"notes": ["No moments survive from a start with parallel spins."]}, "run_times": {"relaxation_and_ground_state": ["The learned potential PET-MAD, first guess at the structure, which DFT may not use (10 atoms): 17 s on 4 vCPUs (AMD EPYC).", "r²SCAN single point, 4 runs (10 atoms): from 10 s (135 k-points, light settings) to 21 s (300 k-points) on 4 vCPUs (AMD EPYC), summing to 65 s.", "r²SCAN relaxation, 2 runs (10 atoms, 5 steps): 11 s (189 k-points) and 19 s (300 k-points) on 16 vCPUs (AMD EPYC).", "r²SCAN single point with band energies (10 atoms, 189 k-points, bands at 147 k-points): 14 s on 16 vCPUs (AMD EPYC).", "Together these used 17 vCPU-minutes."]}}